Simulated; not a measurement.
{"formula": "AgAl4", "space_group": "I4/m", "property": "optical response and colour of a metal", "method": {"name": "r²SCAN", "program": "dft", "known_error": "In our tests on 21 metals, its reflectance near 633 nm missed the measured one by 4 percentage points in the median, but by 19 to 28 in copper, TiN and AuAl₂, and in an earlier test by 38 in VN."}, "notes": ["The spectrum is that of independent particles, without local fields or spin–orbit coupling. The free electrons' damping isn't calculated, but taken as 0.1 eV. The transitions between bands are smeared by 0.1 eV, and their lifetimes, which would smooth peaks and dips, are left out.", "A reflectance is a flat surface's at normal incidence, and the colour is that of its mirror reflection in daylight. They and ε are means over polarisations. The film is free-standing and has that mean ε, and the sunlight is AM1.5G. The sphere is far smaller than the wavelength, and a value for a range is a mean over photon energy. The dip is the lowest clear local minimum from 390 to 750 nm, and its place is only rough.", "r²SCAN puts the filled d bands of Ag too high, so any transitions from them begin too low, in a true metal by some tenths of an eV.", "The lowest plasmon is taken as the first energy at which ε₁ rises through zero with an ε₂ under 2, or under 5 if that zero is sharp. The strongest peak of energy loss can lie far higher. Over 8 eV ε₁ often grazes zero, so the plasmon can be many eV wide, and another zero could have counted. Its energy hasn't been tested against measurement."], "caution": "The crystal's structure or ground state is in some doubt; see the notes after the results.", "structure": {"cell": {"a": 6.377, "c": 4.028}, "sites": [["Ag", "2a", 0, 0, 0], ["Al", "8h", 0.1967, 0.3966, 0]], "relaxed_in": "r²SCAN", "starting_structure": "a calculated one from the Alexandria database"}, "values": {"unscreened_plasma_energy_of_free_electrons_eV": 9.54, "least_unscreened_plasma_energy_over_polarisations_eV": 9.15, "polarisation_of_plasmon_and_onset": "along c", "lowest_plasmon_eV": 15.31, "interband_onset_eV": null, "reflectance_percent": {"450 nm": 81, "550 nm": 77, "633 nm": 77, "650 nm": 77}, "permittivity_at_633_nm": {"ε1": -25, "ε2": 26}, "dip_in_reflectance": {"wavelength_nm": 600, "reflectance_percent": 75}, "interband_ε2": {"0.5 eV": 112, "0.75 eV": 82, "1 eV": 54, "1.25 eV": 32, "1.5 eV": 23, "2 eV": 25, "3 eV": 12, "5 eV": 2.1}, "plasmonic_quality_−ε1/ε2_at_633_nm": 0.96, "colour_CIELAB": {"L*": 90, "a*": 0, "b*": -3, "C*": 3}, "sunlight_absorbed_by_an_opaque_piece_percent": 16, "daylight_through_a_10_nm_film_percent": 11, "width_of_hyperbolic_range_eV": 0.0, "absorption_of_a_small_sphere_in_water_um2_per_um3": {"400 to 700 nm": 6.2, "700 to 1350 nm": 1.5}, "mean_interband_ε2_from_800_to_2500_nm": 58}, "ground_state": {"method": "r²SCAN", "program": "dft", "energy_above_hull_meV_per_atom": 66, "magnetic_order": "none"}, "notes_on_the_results": {"notes": ["The free electrons' plasma energy is 9.54 eV (9.2 across c and 10.3 along c). The plasmon is given for light polarised along c, where the crystal conducts best. With the transitions between bands, the lowest plasmon lies at 15.31 eV, where that polarisation's ε₁ rises through zero and ε₂, with the free electrons' part, is 0.31.", "For light polarised along c, the ε₂ of the transitions between bands is already over 1 at 0.3 eV, the lowest energy that is looked at, so no onset is given. A clear window, in which it stays under 1 just above the plasmon, is looked for only where the plasmon lies under 5 eV.", "At 633 nm, by axis, ε is −19 + 25i across c and −37 + 28i along c. Depending on the polarisation, it reflects 73% across c and 83% along c, a contrast of 10 points.", "The absorption of a small sphere of it in water has no strong, clear peak between 0.5 and 5 eV, but rises to 68 μm² per μm³ by 5 eV. The sphere's plasmon needs ε₁ near −3.5 and a small ε₂.", "The remaining notes are on the crystal's structure and ground state.", "Another structure of this formula, one from Alexandria in space group R-3m, lies 56 meV per atom below the crystal."]}, "run_times": {"this_property": ["r²SCAN single point with independent-particle optics (5 atoms, 768 k-points, 384-point k-mesh for the optics, 44 bands, k·p interpolation between the k-points): 36 s on 4 vCPUs (Intel Xeon)."]}}